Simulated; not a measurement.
{"material": "amorphous HfAl₂O₅", "defect": "W in place of Hf", "method": "These results are calculated by density functional theory, in the hybrid HSE06 unless a key names another functional. The film is modelled by 6 periodic cells, with no surface, which were chosen from 8 for a low energy and a wide gap. First the learned potential PET-MAD-S 1.6 quenched them from the melt at about 70 K/ps, with springs to keep hot anions from pairing. r²SCAN then aged each by keeping whichever of over 100 local disturbances lowered it, and r²SCAN+rVV10 relaxed it to zero stress. Plain r²SCAN then relaxed its atoms once more. Each site is a random Hf atom of a cell. The film only relaxes about the defect, and isn't melted or annealed with it, so an impurity that was there during growth may be bonded otherwise. Our plane-wave PAW DFT code relaxed each charge at fixed volume and spin, first in r²SCAN (500 eV) from distorted starts and from the neighbouring charges' structures, and then in HSE06 (450 eV) from the best of those, at the k-point (¼, ¼, ¼), with Γ too for the band edges. Spin–orbit coupling and zero-point motion are left out. Charged cells have Kumagai and Oba's correction, and vertical levels that of Gake et al., both in our own code, with the film's dielectric constants from perturbation theory in r²SCAN, at Γ in one to three of its cells.", "known_error": "In our tests, mostly on vacancies, H and main-group guests in oxides and nitrides, a site's thermodynamic level in HSE06 moved by 0.05 eV in VASP at the same structures (root mean square), by 0.2 in a cell four times as large, and by 0.2 with 60% more starts, which moved a mean of six sites by 0.1. Most hardly moved, and a few by 1 eV or more. Those starts moved HSE06's vertical levels by 0.4 eV, and formation energies in both HSE06 and r²SCAN by 0.2, apart from two sites in Si₃N₄. Where we compared them, HSE06's gaps of such cells lay from about 1.5 eV under measured ones (SiO₂ and AlN) to about 1 over (Nb₂O₅), so whether a level near an edge is in a real film's gap isn't settled.", "check_against_measurements": "In HSE06, eleven vertical levels in amorphous oxides were 0.9 eV from measured absorption, photoemission and detrapping energies (root mean square), which misses our bar of 0.6, though an absorption also has the attraction that these leave out. The error in a change was 1.2 eV, against 2.1 for predicting none. HSE06's thermodynamic levels in two silicate glasses failed against redox potentials in melts: under 80% of pairs were in order, and changes were worse than predicting none. A melt compensates each charge and these cells don't, and the errors follow the defect's charge, by about 1 eV for each unit.", "definitions": "A level is the Fermi level at which two relaxed charges are equal in energy, whatever barrier lies between them. A vertical level keeps the atoms of its first charge, and has no attraction between electron and hole. Each method's edges are its own highest filled and lowest empty levels of the same cell with nothing added. They can be tail states, and they and the film's own traps can lie on the miscoordinated atoms that a fast quench leaves. U is the level at which a charge gains an electron less that at which it loses one. It is given only at sites where every carrier is on or beside the defect, and the spin on the W changes in both steps with no bond between anions made or broken, so its mean needn't be the difference of the mean levels. A carrier counts as spread if under about half of it lies in a sphere of 15 atoms' volume. So small a cell can't hold a shallow, hydrogen-like state. A state with no unpaired electron is spin-restricted. Each method has its own state of each charge, which is the lowest that it found, except that one with a spread carrier has to be 0.7 eV lower to count, and one with a carrier trapped elsewhere 0.5 eV. Charges that weren't tried can be lower, as the film itself can trap further carriers. A bond is any contact within 0.45 Å of the covalent radii's sum that no third atom bridges at over 80°. Formation energies have the Fermi level at the method's own valence edge, and exchange atoms with bcc W and hcp Hf. They leave out what the glass itself gained, where undoing the defect shows a gain. If the W held all the change, its formal valence would be the charge plus 4. An atom's spin or share is that in its Voronoi cell.", "charges_tried": ["+2", "+1", "0", "−1"], "site": "1 of 6", "place_angstrom": [0.49, 6.99, 10.68], "bonds_of_the_Hf_that_was_there_in_r2scan": "O at 2.04, O at 2.08, O at 2.10, O at 2.13, O at 2.14, O at 2.20, O at 2.69, O at 2.80 Å", "the_host_cells_atoms_by_number_of_bonds_in_r2scan": {"Al": {"4": 7, "5": 19, "6": 2}, "Hf": {"5": 1, "6": 4, "7": 8, "8": 1}, "O": {"2": 2, "3": 48, "4": 20}}, "structure_before_relaxing_made_from_the_r2scan_host": {"lattice_angstrom": [[10.701, 0.429, -0.087], [0.432, 10.55, 0.058], [-0.091, 0.06, 11.03]], "positions_angstrom": {"Al1": [8.18, 1.33, 3.96], "Al2": [1.84, 8.14, 5.42], "Al3": [6.03, 7.65, 1.26], "Al4": [7.5, 6.1, 3.25], "Al5": [4.05, 1.26, 1.24], "Al6": [1.04, 1.0, 4.58], "Al7": [5.02, 3.07, 10.17], "Al8": [5.67, 1.06, 7.17], "Al9": [3.54, 5.79, 11.49], "Al10": [9.41, 4.62, 0.32], "Al11": [4.93, 4.91, 3.36], "Al12": [7.87, 7.43, 9.69], "Al13": [9.04, 1.75, 6.68], "Al14": [6.92, 3.25, 7.72], "Al15": [5.75, 8.58, 8.24], "Al16": [3.57, 0.97, 8.9], "Al17": [7.53, 7.32, 6.59], "Al18": [1.52, 2.68, 6.97], "Al19": [4.56, 9.72, 5.93], "Al20": [3.55, 9.8, 3.42], "Al21": [8.38, 9.15, 2.15], "Al22": [6.75, 5.09, 10.49], "Al23": [5.56, 7.41, 4.66], "Al24": [1.27, 4.99, 5.55], "Al25": [7.17, 3.0, 2.05], "Al26": [10.53, 2.21, 2.16], "Al27": [9.54, 9.46, 4.95], "Al28": [5.02, 1.67, 4.08], "Hf29": [1.59, 10.29, 7.63], "Hf30": [3.28, 8.94, -0.15], "Hf31": [6.68, 10.73, 10.71], "Hf32": [8.6, 4.65, 5.59], "Hf33": [10.26, 10.85, 10.45], "Hf34": [10.01, 4.77, 8.39], "Hf35": [0.98, 8.99, 2.26], "Hf36": [10.34, 6.63, 2.71], "Hf37": [1.98, 3.88, 2.41], "Hf38": [4.54, 4.37, 6.23], "Hf39": [2.85, 7.07, 8.22], "Hf40": [10.35, 7.93, 7.48], "Hf41": [1.39, 2.87, 10.62], "O42": [7.77, 4.12, 0.75], "O43": [2.21, -0.12, 9.38], "O44": [5.91, 6.91, 2.87], "O45": [2.28, 8.47, 3.8], "O46": [3.92, 5.57, 7.66], "O47": [8.78, 2.19, 2.43], "O48": [4.36, 7.45, 0.81], "O49": [1.09, 3.23, 8.57], "O50": [11.25, 6.41, 8.71], "O51": [6.91, 9.18, 9.52], "O52": [6.84, 9.27, 1.28], "O53": [7.34, 1.5, 7.35], "O54": [7.25, 6.62, 4.98], "O55": [9.96, 6.26, 0.68], "O56": [0.4, 1.39, 6.24], "O57": [4.9, 4.82, 10.82], "O58": [1.22, 8.4, 8.51], "O59": [2.63, 2.28, 1.32], "O60": [0.47, 9.01, 6.15], "O61": [5.11, 2.75, 7.21], "O62": [5.61, 2.14, 0.77], "O63": [2.95, 10.68, 4.95], "O64": [8.56, 2.8, 5.08], "O65": [6.7, 4.52, 6.45], "O66": [4.15, 0.7, 2.89], "O67": [4.6, 5.9, 4.83], "O68": [1.1, 2.42, 3.57], "O69": [1.18, 7.02, 1.69], "O70": [2.02, 4.62, 0.33], "O71": [8.42, 10.05, 3.61], "O72": [3.07, 8.68, 6.64], "O73": [6.48, 3.74, 9.33], "O74": [4.26, 8.16, 9.1], "O75": [5.04, 10.22, 7.71], "O76": [9.79, 9.53, 1.17], "O77": [8.03, 0.95, 10.65], "O78": [5.19, 0.65, 5.5], "O79": [3.66, 5.06, 2.17], "O80": [6.91, 6.78, 0.01], "O81": [4.58, 10.53, 11.15], "O82": [8.78, 3.42, 7.53], "O83": [1.17, 5.21, 3.82], "O84": [10.11, 3.74, 10.13], "O85": [3.32, 2.5, 9.88], "O86": [9.06, 6.25, 7.04], "O87": [5.36, 1.34, 9.22], "O88": [10.69, 4.52, 6.23], "O89": [0.11, 0.19, 3.27], "O90": [10.96, 1.52, 0.46], "O91": [6.58, 1.87, 3.36], "O92": [1.4, 6.61, 6.29], "O93": [8.47, 5.59, 9.7], "O94": [8.94, 0.54, 5.42], "O95": [8.76, 8.59, 6.32], "O96": [2.52, 6.86, 10.29], "O97": [2.85, 9.69, 1.76], "O98": [2.57, 1.3, 7.43], "O99": [10.47, 8.35, 3.78], "O100": [6.9, 7.16, 8.23], "O101": [4.43, 3.36, 4.22], "O102": [6.62, 4.52, 2.99], "O103": [9.51, 8.24, 9.44], "O104": [2.5, 3.84, 6.05], "O105": [8.4, 7.4, 2.43], "O106": [5.84, 8.25, 6.37], "O107": [10.1, 0.73, 8.36], "O108": [1.08, 8.97, 11.05], "O109": [10.76, 3.94, 1.51], "O110": [9.09, 5.32, 3.73], "O111": [4.79, 8.92, 4.29], "W112": [0.49, 6.99, 10.68]}}, "gap_in_hse06_ev": 5.98, "gap_in_r2scan_ev": 4.72, "levels": [{"charges": "+2/+1", "above_valence_edge_in_hse06_ev": 2.36, "below_conduction_edge_in_hse06_ev": 3.62, "above_valence_edge_in_r2scan_ev": 1.7}, {"charges": "+1/0", "above_valence_edge_in_hse06_ev": 3.56, "below_conduction_edge_in_hse06_ev": 2.42, "above_valence_edge_in_r2scan_ev": 2.76}, {"charges": "0/−1", "above_valence_edge_in_hse06_ev": 4.03, "below_conduction_edge_in_hse06_ev": 1.95, "above_valence_edge_in_r2scan_ev": 3.32}], "vertical_levels": [{"from_charge": "+2", "to_charge": "+1", "above_valence_edge_in_hse06_ev": 3.37, "below_conduction_edge_in_hse06_ev": 2.61}, {"from_charge": "+1", "to_charge": "+2", "above_valence_edge_in_hse06_ev": 1.37, "below_conduction_edge_in_hse06_ev": 4.61}, {"from_charge": "+1", "to_charge": "0", "above_valence_edge_in_hse06_ev": 4.8, "below_conduction_edge_in_hse06_ev": 1.18}, {"from_charge": "0", "to_charge": "+1", "above_valence_edge_in_hse06_ev": 1.99, "below_conduction_edge_in_hse06_ev": 3.99}, {"from_charge": "0", "to_charge": "−1", "above_valence_edge_in_hse06_ev": 5.88, "below_conduction_edge_in_hse06_ev": 0.1}, {"from_charge": "−1", "to_charge": "0", "above_valence_edge_in_hse06_ev": 2.87, "below_conduction_edge_in_hse06_ev": 3.11}], "u_by_charge_in_hse06_ev": {"+1": 1.2, "0": 0.48}, "states_in_hse06": [{"charge": "+2", "unpaired_electrons": 0, "lowest_of_the_charges_tried_at_fermi_levels": "below 2.36 eV", "formation_energy_in_r2scan_ev": 2.22, "correction_included_in_hse06_ev": 0.39, "bonds_of_the_added_W": "O at 1.87, O at 1.94, O at 1.94, O at 1.94, O at 1.99, O at 2.01, O at 2.51 Å", "unpaired_electrons_tried_in_either_method": [0], "starts": {"HSE06": 1, "r²SCAN": 6}, "largest_force_ev_per_angstrom": 0.026, "relaxed_positions_of_atoms_that_moved_over_0.15_angstrom": {"Al13": [8.99, 1.83, 6.54], "Hf33": [10.2, 10.98, 10.53], "O50": [11.16, 6.43, 8.93], "O55": [10.13, 6.35, 0.42], "O69": [1.15, 7.09, 1.5], "O103": [9.59, 8.24, 9.58], "O105": [8.47, 7.33, 2.29], "O107": [10.18, 0.7, 8.5], "O109": [10.72, 4.12, 1.57], "W112": [0.5, 7.12, 10.61]}}, {"charge": "+1", "unpaired_electrons": 1, "carriers": "on or beside the defect", "lowest_of_the_charges_tried_at_fermi_levels": "above 2.36 eV and below 3.56 eV", "formation_energy_in_r2scan_ev": 3.92, "correction_included_in_hse06_ev": 0.06, "bonds_of_the_added_W": "O at 1.92, O at 2.00, O at 2.00, O at 2.00, O at 2.03, O at 2.07, O at 2.58 Å", "atoms_with_most_spin": [{"atom": "W112", "spin": 0.77}], "unpaired_electrons_tried_in_either_method": [1], "starts": {"HSE06": 1, "r²SCAN": 7}, "largest_force_ev_per_angstrom": 0.017, "relaxed_positions_of_atoms_that_moved_over_0.15_angstrom": {"O50": [11.2, 6.45, 8.86], "O55": [10.06, 6.35, 0.52]}}, {"charge": "0", "unpaired_electrons": 2, "carriers": "on or beside the defect", "lowest_of_the_charges_tried_at_fermi_levels": "above 3.56 eV and below 4.03 eV", "formation_energy_in_r2scan_ev": 6.69, "bonds_of_the_added_W": "O at 2.01, O at 2.03, O at 2.04, O at 2.10, O at 2.15, O at 2.28, O at 2.37 Å", "atoms_with_most_spin": [{"atom": "W112", "spin": 1.52}], "unpaired_electrons_tried_in_either_method": [0, 2], "starts": {"HSE06": 1, "r²SCAN": 11}, "largest_force_ev_per_angstrom": 0.012, "relaxed_positions_of_atoms_that_moved_over_0.15_angstrom": {"Al13": [8.99, 1.54, 7.03], "Al16": [3.53, 0.9, 9.11], "Al18": [1.7, 2.61, 7.04], "Al25": [7.31, 3.09, 2.2], "Hf33": [10.28, 10.65, 10.43], "O43": [2.05, -0.1, 9.43], "O56": [0.59, 1.4, 6.25], "O62": [5.52, 2.04, 0.65], "O64": [8.22, 2.92, 4.92], "O70": [1.86, 4.73, 0.3], "O77": [8.08, 0.83, 10.55], "O81": [4.48, 10.55, 10.99], "O94": [9.0, 0.7, 5.49], "O98": [2.72, 1.25, 7.53], "O103": [9.56, 8.2, 9.58], "O108": [1.05, 8.73, 11.05], "O109": [10.78, 3.81, 1.41], "W112": [0.61, 6.69, 10.83]}}, {"charge": "−1", "unpaired_electrons": 3, "carriers": "on or beside the defect", "lowest_of_the_charges_tried_at_fermi_levels": "above 4.03 eV", "formation_energy_in_r2scan_ev": 10.01, "correction_included_in_hse06_ev": 0.17, "bonds_of_the_added_W": "O at 2.03, O at 2.04, O at 2.10, O at 2.11, O at 2.25, O at 2.25 Å", "atoms_with_most_spin": [{"atom": "W112", "spin": 2.24}, {"atom": "O55", "spin": 0.13, "from_the_added_atom_angstrom": 2.1, "bonds": "Al at 1.75, Hf at 2.03, W at 2.10 Å"}], "unpaired_electrons_tried_in_either_method": [1, 3], "starts": {"HSE06": 1, "r²SCAN": 12}, "largest_force_ev_per_angstrom": 0.012, "relaxed_positions_of_atoms_that_moved_over_0.15_angstrom": {"Al13": [9.0, 1.57, 7.05], "Al16": [3.54, 0.89, 9.12], "Al18": [1.71, 2.6, 7.05], "Al25": [7.38, 3.14, 2.25], "Al26": [10.59, 2.06, 2.11], "Al27": [9.57, 9.58, 5.06], "Hf30": [3.2, 8.83, -0.24], "Hf33": [10.26, 10.5, 10.38], "Hf36": [10.31, 6.69, 2.87], "Hf39": [2.72, 7.02, 8.14], "Hf40": [10.25, 8.04, 7.65], "Hf41": [1.27, 2.7, 10.61], "O43": [2.0, -0.04, 9.47], "O51": [6.7, 9.14, 9.64], "O55": [9.93, 6.16, 0.94], "O56": [0.62, 1.4, 6.24], "O62": [5.5, 2.0, 0.63], "O64": [8.2, 2.95, 4.93], "O65": [6.69, 4.63, 6.57], "O69": [1.25, 6.9, 1.89], "O74": [4.11, 8.22, 9.01], "O77": [8.08, 0.75, 10.54], "O81": [4.46, 10.53, 10.95], "O90": [10.93, 1.33, 0.39], "O94": [9.01, 0.73, 5.51], "O96": [2.68, 6.72, 10.22], "O98": [2.73, 1.25, 7.54], "O99": [10.56, 8.41, 3.93], "O103": [9.32, 8.5, 9.37], "O105": [8.41, 7.53, 2.59], "O108": [1.06, 8.68, 11.1], "O109": [10.8, 3.74, 1.39], "W112": [0.82, 6.45, 10.98]}}]}